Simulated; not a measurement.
{"formula": "MoTe2", "space_group": "P6_3/mmc", "property": "a dopant's or impurity's charge states, levels and formation energy", "of": {"defect": "interstitial Pd"}, "series": ["Guests between the atoms in MoTe2 (P6_3/mmc)", "Pd between the atoms in different crystals"], "results": {"r²SCAN+rVV10": {"method": {"name": "r²SCAN+rVV10 supercell at one k-point, searched from several starting structures in PBEsol, corrected for its size, and set against HSE06's band edges, with the energies of the states that are stable or nearly so from a larger supercell of 114 atoms at four k-points", "program": "VASP 6.6.1 for the supercells and the alignment of the band edges, and our DFT code for the host's permittivities, gap in HSE06 and competing phases, with our own scripts for the search, the relaxations and the size correction", "known_error": "As it's run here, against 10 measured levels of interstitials (all in Si or Ge), this method was 0.08 eV off on average, or 7% of the gap (18% at worst), where guessing mid-gap is 27% off. Any that it didn't find in the gap (2) count as at its edge. That passed our mark. As it's run here, against 33 measured levels of 4d and 5d metals on a site (21 in Si or Ge), this method was 0.18 eV off on average, or 14% of the gap (35% at worst), and mostly too high, where guessing mid-gap is 26% off. Any that it didn't find in the gap (5) count as at its edge. That passed our mark. The tests of the method as it's run here weren't blind: the calculation, and our rules for which values count, were refined after results on those cases had been seen, though nothing was fitted to them. Formation energies were checked only for 8 interstitial 3d metals in Si, and were 0.43 eV (16%) from measured ones on average, and mostly too low.", "formation_energies": "They are VASP's, all lowered by 0.04 eV, which is our DFT code's difference from it on single points at a charge of 0, each with its own elements. That is because VASP's PAW files here are lighter."}, "values": {"host_band_gap_in_HSE06_eV": 1.19, "stable_charges": [0], "further_charges_may_be_stable": true, "transition_levels": [], "formation_energy_with_fermi_level_at_valence_band_top_eV": {"+2": 1.4, "+1": 1.18, "0": 1.17}, "formation_energy_with_fermi_level_in_mid_gap_eV": 1.17, "growth_for_these_energies": {"favours_the_defect": "most", "chemical_potentials_from_elements_at_0_K_eV": {"Pd": -0.41}, "in_equilibrium_with": ["solid Mo₃Te₄ from the Materials Project", "solid Pd₃Te₂ from OQMD"]}}, "bader_charges": {"method": "Bader's partition of r²SCAN+rVV10's density in our DFT code, on VASP's structures and spins, in units of e. They are usually much smaller than formal charges.", "by_the_cell's_charge": {"0": {"guest": -0.31, "nearest_neighbours": [{"element": "Mo", "count": 1, "mean_charge": 0.69, "in_the_perfect_crystal": 0.68}, {"element": "Te", "count": 4, "mean_charge": -0.26, "in_the_perfect_crystal": -0.34}]}}}, "second_code": {"method": "Our DFT code repeated the stable states in r²SCAN+rVV10 as single points on VASP's structures and spins, with its own PAW files and its own energies of the elements. It then searched each for a lower electronic state, with the spin free and the atoms held. The structures, the band edges, any change in a larger supercell and any hydrogen-like estimate are taken from the first calculation, so those aren't checked.", "formation_energy_from_the_elements_in_mid_gap": {"VASP_eV": 0.79, "dft_eV": 0.75, "difference_as_percent": -4.6}, "search_by_charge": {"0": "It found no state more than 0.05 eV lower."}}}, "HSE06": {"method": {"name": "HSE06 supercell at one k-point, with the atoms relaxed from where r²SCAN+rVV10 left them after a search in PBEsol, and corrected for its size, with r²SCAN+rVV10's changes of energy in a larger supercell of 114 atoms at four k-points", "program": "Our DFT code, after the semilocal runs in VASP 6.6.1, with our own scripts for the search, the relaxations and the size correction", "known_error": "As it's run here, against 9 measured levels of interstitials (all in Si or Ge), this method was 0.13 eV off on average, or 12% of the gap (28% at worst), where guessing mid-gap is 26% off. Any that it didn't find in the gap (2) count as at its edge. That missed our pass mark, since it lacked over a fifth of the levels. It gave no value for 1 more. As it's run here, against 33 measured levels of 4d and 5d metals on a site (21 in Si or Ge), this method was 0.12 eV off on average, or 10% of the gap (32% at worst), and mostly too high, where guessing mid-gap is 26% off. Any that it didn't find in the gap (6) count as at its edge. That passed our mark. The tests of the method as it's run here weren't blind: the calculation, and our rules for which values count, were refined after results on those cases had been seen, though nothing was fitted to them."}, "values": {"host_band_gap_eV": 1.21, "stable_charges": [0], "further_charges_may_be_stable": true, "transition_levels": []}}, "DD-RSH-CAM": {"method": {"name": "DD-RSH-CAM supercell at one k-point, with the atoms relaxed from where r²SCAN+rVV10 left them after a search in PBEsol, and corrected for its size, with r²SCAN+rVV10's changes of energy in a larger supercell of 114 atoms at four k-points", "program": "Our DFT code, after the semilocal runs in VASP 6.6.1, with our own scripts for the search, the relaxations and the size correction", "known_error": "As it's run here, against 9 measured levels of interstitials (all in Si or Ge), this method was 0.23 eV off on average, or 20% of the gap (54% at worst), and mostly too high, where guessing mid-gap is 26% off. Any that it didn't find in the gap (2) count as at its edge. That missed our pass mark, since it lacked over a fifth of the levels. It gave no value for 1 more. As it's run here, against 31 measured levels of 4d and 5d metals on a site (21 in Si or Ge), this method was 0.17 eV off on average, or 13% of the gap (32% at worst), and mostly too high, where guessing mid-gap is 25% off. Any that it didn't find in the gap (6) count as at its edge. That passed our mark. It gave no value for 2 more. The tests of the method as it's run here weren't blind: the calculation, and our rules for which values count, were refined after results on those cases had been seen, though nothing was fitted to them."}, "values": {"host_band_gap_eV": 1.14, "stable_charges": [0], "further_charges_may_be_stable": true, "transition_levels": []}}}, "agreement": "The functionals r²SCAN+rVV10, HSE06 and DD-RSH-CAM agree that this defect stays neutral, with no donor or acceptor level. Further charges may be stable in each. These results aren't independent: the hybrids start from r²SCAN+rVV10's structures and spins, or from each other's, and try no other charge, and r²SCAN+rVV10 takes HSE06's band edges.", "formation_energy_from_the_elements_in_mid_gap": {"about": "The guest comes from its element at 0 K, and any atom that it replaces returns to its own, so no compound limits their chemical potentials. The Fermi level is in the middle of HSE06's gap, and each method has its own lowest charge there. The elements have r²SCAN's structures and magnetic orders in each method, but for weak moments and moves worth under 0.05 eV, and any change that r²SCAN found in a larger supercell is added in each. Unless it's noted otherwise, the r²SCAN and rev-vdW-DF2 values are VASP's, shifted by our DFT code's difference from it on single points in r²SCAN. The HSE06 value comes from the same code and supercells as its levels, with no dispersion forces. The rev-vdW-DF2 value comes from single points in VASP on r²SCAN's structures and spins, at each charge within 0.5 eV of the lowest in r²SCAN. HSE06's and rev-vdW-DF2's formation energies haven't been checked against measurements. HSE06's value rests on elemental Pd, and a hybrid is poorly suited to a metal with partly filled d bands.", "r²SCAN+rVV10": {"program": "VASP, shifted towards our DFT code", "charge": 0, "energy_eV": 0.75}, "HSE06": {"program": "our DFT code", "charge": 0, "energy_eV": 0.37, "by_charge_with_fermi_level_at_valence_band_top_eV": {"0": 0.37}}, "rev-vdW-DF2": {"program": "VASP, shifted towards our DFT code", "charge": 0, "energy_eV": 0.77}, "agreement": {"on_the_sign": "they agree", "spread_eV": 0.4, "spread_as_percent_of_the_mean_size": 63}}, "explaining_quantities": {"about": "These are for the first supercell, and the charges that came out stable, except those whose energy is only an estimate. Each functional relaxes from the last one's structure, and stops once it's predicted to gain under 8 meV more (16 in r²SCAN, after its first step), so distances may be a few hundredths of an Å off its own minimum, or still the last one's. One k-point can split bonds that should be equal, by as much as 6% for a soft centre in a narrow gap, and so a splitting of that size doesn't show a real distortion. A guest's move off its site may be false too. Orbitals are Kohn–Sham ones at the supercell's one k-point, which misses the band edges, and count from that functional's own valence-band top with no correction for the cell's charge, so they aren't transition levels. The nearest atoms needn't all be bonded.", "host_band_edges_on_r²SCAN+rVV10's_structure_with_the_mean_potentials_aligned": {"r²SCAN+rVV10": {"valence_band_top_eV": 0.0, "conduction_band_bottom_eV": 0.86}, "HSE06": {"valence_band_top_eV": -0.25, "conduction_band_bottom_eV": 0.94}}, "host_static_permittivity_in_r²SCAN_principal_values": [8.9, 20.4, 20.4], "r²SCAN+rVV10": {"moments_and_shares": "within VASP's atomic spheres", "by_charge": {"0": {"nearest_atoms_Å": {"Te": [2.51, 2.54, 2.56, 2.56], "Mo": [2.94]}, "largest_move_of_a_host_atom_Å": 0.21, "the_cell's_moment_μB": 0, "highest_filled_orbital": {"eV": 0.03, "percent_on_the_guest": 12}, "lowest_empty_orbital": {"eV": 1.1, "percent_on_the_guest": 1}}}}, "HSE06": {"moments_and_shares": "Hirshfeld's and Voronoi's, in our DFT code", "by_charge": {"+1": {"is_settled": false, "nearest_atoms_Å": {"Te": [2.52, 2.54, 2.55, 2.55], "Mo": [2.93]}, "largest_move_of_a_host_atom_Å": 0.2, "the_cell's_moment_μB": 1, "moment_on_the_guest_μB": 0.13, "highest_filled_orbital": {"eV": -0.1, "percent_on_the_guest": 6}, "lowest_empty_orbital": {"eV": 0.32, "percent_on_the_guest": 11}}, "0": {"nearest_atoms_Å": {"Te": [2.52, 2.55, 2.56, 2.56], "Mo": [2.93]}, "largest_move_of_a_host_atom_Å": 0.21, "the_cell's_moment_μB": 0, "highest_filled_orbital": {"eV": 0.02, "percent_on_the_guest": 9}, "lowest_empty_orbital": {"eV": 1.47, "percent_on_the_guest": 1}}}}, "DD-RSH-CAM": {"moments_and_shares": "Hirshfeld's and Voronoi's, in our DFT code", "by_charge": {"+1": {"is_settled": false, "no_atom_moved_in_this_functional": true, "nearest_atoms_Å": {"Te": [2.53, 2.54, 2.55, 2.55], "Mo": [2.92]}, "largest_move_of_a_host_atom_Å": 0.2, "the_cell's_moment_μB": 1, "moment_on_the_guest_μB": 0.12, "highest_filled_orbital": {"eV": -0.09, "percent_on_the_guest": 6}, "lowest_empty_orbital": {"eV": 0.34, "percent_on_the_guest": 10}}, "0": {"nearest_atoms_Å": {"Te": [2.52, 2.55, 2.56, 2.57], "Mo": [2.94]}, "largest_move_of_a_host_atom_Å": 0.21, "the_cell's_moment_μB": 0, "highest_filled_orbital": {"eV": 0.02, "percent_on_the_guest": 8}, "lowest_empty_orbital": {"eV": 1.41, "percent_on_the_guest": 1}}}}}, "structure": {"host": {"relaxed_in": "r²SCAN+rVV10", "relaxed_by": "our DFT code", "cell": {"a": 3.542, "c": 14.181}, "sites": [["Mo", "2c", "1/3", "2/3", 0.25], ["Te", "4f", "1/3", "2/3", 0.6235]], "starting_structure": "a measured one from the Crystallography Open Database"}, "defect_in_r²SCAN+rVV10": {"supercell_vectors_Å": [[10.627, 0.0, 0.0], [5.313, 9.203, 0.0], [0.0, 0.0, 14.181]], "the_16_nearest_atoms_from_the_guest_by_charge_Å": {"0": [["Te", 0.02, 0.01, -2.51], ["Te", -1.92, -1.1, 1.25], ["Te", 1.95, -1.08, 1.25], ["Te", 0.04, 2.23, 1.25], ["Mo", 0.01, 0.01, 2.94], ["Te", -1.76, -3.05, -2.35], ["Te", -3.52, 0.01, -2.35], ["Te", 1.8, -3.05, -2.34], ["Te", -1.75, 3.09, -2.34], ["Te", 3.56, 0.01, -2.35], ["Te", 0.02, -4.07, 1.26], ["Te", 1.79, 3.08, -2.35], ["Te", -3.52, 2.07, 1.26], ["Te", 3.58, 2.07, 1.26], ["Mo", -1.8, -1.03, -4.18], ["Mo", 1.85, -1.04, -4.17]]}}}, "notes": {"on all the methods": ["Charges from +4 to 0 were calculated, in a supercell of 54 atoms whose images lie 10.6 Å apart. There, at one mean-value k-point, away from Γ, VASP relaxed 88 defect structures with PBEsol, and then, with r²SCAN+rVV10, the best at each charge that the defect held. A relaxation stops, often at its first step in the second functional, once it is predicted to gain under 4 meV more in the first or 8 meV in the second (16 after its first step), and that gain is counted. One that runs out of steps may have up to 50 meV left. The size correction (after Kumagai and Oba) uses a static permittivity of 9 to 20 by axis. That correction takes the crystal as uniform, and served for the search's comparisons of sites, structures and spins in PBEsol and r²SCAN+rVV10, and for relaxation energies. For the formation energies and levels it was then replaced, in each functional and supercell, by a like correction for a Gaussian charge in a stack of dielectric slabs, one for each layer, with 0.5 Å of vacuum between them and the same overall permittivities. That includes a dipole across the nearest gap between layers, whose size was matched to the far atoms' potentials. None of the tests against measurements used the slabs. Of the structures in PBEsol, 72 began from random places, at charges of +2, +1 and 0, and twelve of these came to no usable end. An earlier best structure at each such charge was also relaxed further in PBEsol, towards a tolerance of 0.2 meV. Where PBEsol left other forms near the best there, the lowest few were relaxed in r²SCAN+rVV10 too. That stage found no clearly lower state that is counted.", "Only its likeliest places and some random ones were calculated, so a lower one may have been missed.", "A guest that takes a host atom's site, and leaves that atom between the others, can count as this defect too, but the search often misses such forms. The values aren't compared with those of the two as separate defects, which may cost less.", "Only the nearest neighbours are listed, so longer bonds may be left out.", "Every value leaves out spin–orbit coupling, which in r²SCAN+rVV10 hardly changes the host's gap.", "The host was relaxed with its symmetry kept. On a coarser k-mesh that both codes took, VASP's gap with the supercell's PAW files differs from our DFT code's in HSE06 by −0.004 eV (−0.3%), and in DD-RSH-CAM by +0.008 eV (+0.7%).", "DD-RSH-CAM's share of exact exchange comes from the electronic permittivity in r²SCAN, and wasn't made self-consistent. Fitted to the screening in the random-phase approximation on r²SCAN's bands, its inverse range is 1.32 Å⁻¹.", "The search can still miss a lower structure. In 91 settled defects of a random sample, twelve further random starting structures at each charge that they held lowered the least energy at some Fermi level by over 0.1 eV in 11, in r²SCAN's first supercell. The median of those falls was 0.4 eV (17% of the gap), and the largest 1.9 eV. Counting unstable charges too, 27 of 424 states fell by over 0.1 eV. This record's search had one more round than was tested there, and how often that still misses a structure wasn't measured.", "To scale any error here, 0.1 eV is 8.4% of this crystal's gap in HSE06. The tests and other runs of ours that the methods' notes cite mostly used earlier builds of the programs."], "on r²SCAN+rVV10": ["Aligned by the mean electrostatic potential, HSE06's valence-band top lies 0.25 eV below r²SCAN+rVV10's, and its conduction-band bottom 0.08 eV above r²SCAN+rVV10's, whose gap is 0.86 eV with the supercell's settings. Unless it is said below, a deep level stays put while those edges move, so its depth changes by that edge's shift.", "With r²SCAN+rVV10, VASP also relaxed the states that are stable or nearly so in a larger supercell, of 114 atoms whose images lie 15.4 Å apart, and corrected them likewise. That changed their energies by −0.01 eV at +2, 0.00 eV at +1 and 0.00 eV at 0. In that cell they and the perfect crystal were last relaxed with four k-points in place of one, which by itself changed their energies by up to 0.01 eV, except that a state with a trapped or a widely spread carrier kept one, and takes that change from a state without it. The results include those changes, while the structures are the first cell's. Any other charge takes the change of the nearest one that was repeated. Counting from the valence-band top, the first cell alone gave no level in the gap.", "The defect is neutral at every Fermi level, with no level in the gap. No positive state was found to be stable in the gap (though the crossing (+1/0) lies only 0.02 eV inside the valence band).", "At a charge of 0, it has 4 Te at 2.51 to 2.56 Å and 1 Mo at 2.94 Å.", "From its element at 0 K, whatever else that would form, it costs 0.41 eV less.", "Each layer's mean position in its plane was held, since in a supercell one defect can make whole layers slide, as it couldn't in a large crystal. Where Pd has a partly filled d or f shell, its levels are less sure, since r²SCAN misplaces such a shell. No run was made at a negative charge, since the search stops where PBEsol shows no level of the defect's own for more electrons, so such a state isn't ruled out. At a charge of +1 the defect misses being stable only because an empty level with a wide orbital is taken to move with the valence-band top. If that level is really the defect's own, the defect may turn positive in the gap after all. No sure result came of the search for a distortion that traps an electron at a charge of +2, so a lower state at a charge of +1 may have been missed.", "At a charge of +2 and +1, where it isn't stable, the last carriers may be the band's own, which only so small a cell holds near the defect.", "The chemical potentials rest on energies at 0 K in r²SCAN+rVV10, by our DFT code, of the elements, the host and any competing phases, each relaxed within its symmetry and searched for lower magnetic states in small cells. Those phases were picked from lists of known and predicted crystals by earlier calculations and learned potentials' estimates, so one may have been missed. Unmeasured cells that seem to be only the host with a little of the guest weren't counted."], "on HSE06": ["Our DFT code then relaxed the perfect cell and three of the defect's structures in HSE06, on the same lattice but without dispersion forces. The perfect cell's atoms moved by up to 0.02 Å, which gained 0.14 eV, and the defect's structures were given the same moves beforehand. The valence-band top and the gap of 1.21 eV are HSE06's by our DFT code for the crystal's own cell, whose atoms were relaxed likewise, but on a k-mesh and with its symmetry kept. That widened the gap by 0.02 eV.", "A charge of +1 isn't counted, since its last carriers may belong to the host, and stay near the defect only in so small a cell. But it may be a real state of the defect.", "At each structure's end our DFT code searched for a lower electronic state, with the net spin free. The atoms were held in that search, so it can miss a state that is lower only once they have moved. For the states that count it found none more than 0.03 eV lower.", "With r²SCAN+rVV10, VASP also relaxed the states that are stable or nearly so in a larger supercell, of 114 atoms whose images lie 15.4 Å apart, and corrected them likewise. That changed their energies by −0.01 eV at +2, 0.00 eV at +1 and 0.00 eV at 0. In that cell they and the perfect crystal were last relaxed with four k-points in place of one, which by itself changed their energies by up to 0.01 eV, except that a state with a trapped or a widely spread carrier kept one, and takes that change from a state without it. HSE06 wasn't run in that cell, and its energies at those charges are given the same changes. Any other charge takes the change of the nearest one that was repeated.", "As the Fermi level rises through the gap, the defect's charge seems to go from +1 to 0. (+1/0) isn't settled, and came out 0.10 eV above the valence-band top and 1.11 eV below the conduction-band bottom. No negative state was found to be stable in the gap.", "Counting from the valence-band top, the study from r²SCAN+rVV10's energies, in HSE06's gap of 1.19 eV on r²SCAN's structure, has no level in the gap.", "At a charge of +1, with one unpaired electron and 61% of the atoms' spin on seven Mo and one Pd, it has 4 Te at 2.52 to 2.55 Å and 1 Mo at 2.93 Å. At a charge of 0, it has 4 Te at 2.52 to 2.56 Å and 1 Mo at 2.93 Å.", "The defect's own relaxation in HSE06 gained 0.01 eV at +2, 0.00 eV at +1 and 0.01 eV at 0.", "Each layer's mean position in its plane was held, since in a supercell one defect can make whole layers slide, as it couldn't in a large crystal. Where Pd has a partly filled d or f shell, its levels are less sure, since its starting structures and spins come from semilocal functionals, and a hybrid too can misplace such a shell. No run was made at a negative charge, since the search stops where PBEsol shows no level of the defect's own for more electrons, so such a state isn't ruled out. No sure result came of the search for a distortion that traps an electron at a charge of +2, so a lower state at a charge of +1 may have been missed."], "on DD-RSH-CAM": ["Our DFT code then relaxed the perfect cell and three of the defect's structures in DD-RSH-CAM, on the same lattice but without dispersion forces. The perfect cell's atoms moved by up to 0.02 Å, which gained 0.09 eV, and the defect's structures were given the same moves beforehand. The valence-band top and the gap of 1.14 eV are DD-RSH-CAM's by our DFT code for the crystal's own cell, whose atoms were relaxed likewise, but on a k-mesh and with its symmetry kept. That widened the gap by 0.01 eV. DD-RSH-CAM's share of exact exchange falls from 100% at short range to 6% at long range, which is the inverse of the crystal's electronic permittivity, and is half way between at 0.4 Å. Where a band edge is made of d levels whose shell isn't full, DD-RSH-CAM's gap can be far too wide: by 1 to 3 eV in the monoxides from MnO to NiO (Liu et al., 2020, J. Phys.: Condens. Matter 32, 015502). In our tests it is 0.7 eV too wide in TiO₂, whose shell is empty, and in LiCoO₂, whose cobalt has no moment, it is 6.5 eV where HSE06 gives 4.2.", "A charge of +1 isn't counted, since its last carriers may belong to the host, and stay near the defect only in so small a cell. But it may be a real state of the defect.", "At each structure's end our DFT code searched for a lower electronic state, with the net spin free. The atoms were held in that search, so it can miss a state that is lower only once they have moved. For the states that count it found none more than 0.03 eV lower.", "With r²SCAN+rVV10, VASP also relaxed the states that are stable or nearly so in a larger supercell, of 114 atoms whose images lie 15.4 Å apart, and corrected them likewise. That changed their energies by −0.01 eV at +2, 0.00 eV at +1 and 0.00 eV at 0. In that cell they and the perfect crystal were last relaxed with four k-points in place of one, which by itself changed their energies by up to 0.01 eV, except that a state with a trapped or a widely spread carrier kept one, and takes that change from a state without it. DD-RSH-CAM wasn't run in that cell, and its energies at those charges are given the same changes. Any other charge takes the change of the nearest one that was repeated.", "As the Fermi level rises through the gap, the defect's charge seems to go from +1 to 0. (+1/0) isn't settled, and came out 0.11 eV above the valence-band top and 1.03 eV below the conduction-band bottom. No negative state was found to be stable in the gap.", "Counting from the valence-band top, the study from r²SCAN+rVV10's energies, in HSE06's gap of 1.2 eV, has no level in the gap.", "At a charge of +1, with one unpaired electron, it has 4 Te at 2.54 Å and 1 Mo at 2.92 Å. At a charge of 0, it has 4 Te at 2.52 to 2.57 Å and 1 Mo at 2.94 Å.", "The defect's own relaxation in DD-RSH-CAM gained 0.00 eV at +2, 0.00 eV at +1 and 0.00 eV at 0.", "Each layer's mean position in its plane was held, since in a supercell one defect can make whole layers slide, as it couldn't in a large crystal. Where Pd has a partly filled d or f shell, its levels are less sure, since its starting structures and spins come from semilocal functionals, and a hybrid too can misplace such a shell. No run was made at a negative charge, since the search stops where PBEsol shows no level of the defect's own for more electrons, so such a state isn't ruled out. No sure result came of the search for a distortion that traps an electron at a charge of +2, so a lower state at a charge of +1 may have been missed."]}, "run_times": ["HSE06 single point, with a search for lower states, in our DFT code (54 atoms): 1,661 s on 8 vCPUs (Intel Xeon).", "HSE06 relaxation, with a search for lower states, in our DFT code, 4 runs (54 to 55 atoms): 544 to 1,781 s each on 8 vCPUs (AMD EPYC, Intel Xeon).", "HSE06 band edges of the host in our DFT code, 2 runs (6 atoms): 15 to 16 s each on 16 vCPUs (AMD EPYC, Intel Xeon).", "HSE06 relaxation of the host's own cell in our DFT code (6 atoms): 12 s on 8 vCPUs (AMD EPYC).", "DD-RSH-CAM single point, with a search for lower states, in our DFT code (54 atoms): 1,294 s on 8 vCPUs (Intel Xeon).", "DD-RSH-CAM relaxation, with a search for lower states, in our DFT code, 4 runs (54 to 55 atoms): 904 to 5,590 s each on 8 vCPUs (AMD EPYC, Intel Xeon).", "DD-RSH-CAM band edges of the host in our DFT code, 2 runs (6 atoms): 11 to 21 s each on 16 vCPUs (AMD EPYC).", "DD-RSH-CAM relaxation of the host's own cell in our DFT code (6 atoms): 12 s on 8 vCPUs (AMD EPYC).", "HSE06 single point of a reference in our DFT code (1 atoms): 12 s on 8 vCPUs (AMD EPYC).", "r²SCAN+rVV10 single point, with a search for lower states, in our DFT code, 2 runs (54 to 55 atoms): 200 to 464 s each on 8 vCPUs (AMD EPYC, Intel Xeon).", "r²SCAN+rVV10 single point of a reference in our DFT code (1 atoms): 4 s on 8 vCPUs (AMD EPYC)."]}